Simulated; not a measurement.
{"formula": "MgTiCoNi", "space_group": "F-43m", "property": "orbital make-up of the electronic states", "method": {"name": "r²SCAN, with Löwdin's projections of the states", "program": "our DFT code", "known_error": "In our tests on 61 crystals, our DFT code and VASP agreed within 0.05 eV on a centre and 1 point on a share nine times in ten, but another choice of orbitals often changes a share by 10 to 60% of itself, and typically moves a centre by 0.1 eV, or by 0.3 for an early metal's d and 0.7 for a metal's p."}, "notes": ["Our DFT code projects the states on free atoms' orbitals, made orthogonal by Löwdin's method, and our own script averages over energy, so counts and shares are approximate.", "A shell's centre is the mean energy of the middle 80% of its filled states, over all its element's atoms, and its marks are the means around their 10% and 90% points. Its count includes its share of the bonds, so a formally empty shell has one too.", "Energies are from the Fermi level, and states are counted down to −12 eV, or −17 for Ti 3d. A shell may have gaps between its marks, so its centre is a mean and needn't be a level. Weight in a distant band can pull a mark far out, and the centre too.", "Densities of states are of both spins, and are converged to about 5%, except beside narrow peaks and in dips. Those at the Fermi level are averaged over about 0.1 eV, so beside a steep edge they take in its tail.", "The rest of the states lies in shells that aren't named, such as most elements' outer s, or in no orbital, as between the atoms. Most metals' empty p shells aren't projected on, so their neighbours' counts and shares take in part of that weight.", "The remaining notes are on the crystal's structure and ground state.", "r²SCAN puts the magnetic metals Cr, Fe and Co too low in energy beside many of their compounds, so one that has been made can seem unstable, most of all where that element is among its competing phases.", "r²SCAN can give a metal moments that are too large, or that the real one lacks, and can choose the wrong order."], "structure": {"cell": {"a": 5.979}, "sites": [["Mg", "4a", 0, 0, 0], ["Ti", "4b", 0.5, 0.5, 0.5], ["Co", "4c", 0.25, 0.25, 0.25], ["Ni", "4d", 0.75, 0.75, 0.75]], "relaxed_in": "r²SCAN", "starting_structure": "a calculated one from the Alexandria database"}, "values": {"filled_shells": {"Ti 3d": {"electrons_per_atom": 3.1, "centre_eV": -2.06, "lower_mark_eV": -3.9, "upper_mark_eV": -0.5}, "Co 3d": {"electrons_per_atom": 7.9, "centre_eV": -2.13, "lower_mark_eV": -3.5, "upper_mark_eV": -1.1}, "Ni 3d": {"electrons_per_atom": 8.9, "centre_eV": -2.27, "lower_mark_eV": -3.3, "upper_mark_eV": -1.3}}, "states_at_the_fermi_level_per_eV_per_atom": 0.42, "mean_states_per_eV_per_atom_in_ranges_from_the_fermi_level": {"−1.5 to 0 eV": 0.97, "−0.3 to 0 eV": 0.43, "0 to 0.3 eV": 0.41, "0 to 1.5 eV": 0.68}, "shares_at_the_fermi_level_percent": {"Ti 3d": 38, "Ni 3d": 20, "Co 3d": 12, "the rest": 30}, "states_at_the_fermi_level_per_eV_per_atom_of_its_element": {"Ti 3d": 0.64, "Co 3d": 0.2, "Ni 3d": 0.34}}, "ground_state": {"method": "r²SCAN", "program": "our DFT code", "energy_above_hull_meV_per_atom": 78, "magnetic_order": "antiferromagnetic"}, "notes_on_the_results": {"notes": ["Within 1.5 eV of the Fermi level the density of states, per eV and atom and averaged over about 0.1 eV, is highest (2.23) at −1.45 eV. Within 1.5 eV of the Fermi level it is lowest (0.40) at +0.10 eV."]}, "run_times": {"this_property": ["Our DFT code, r²SCAN single point with density of states (8 atoms, 486 k-points, 2,816-point k-mesh for the density of states, spin-polarised): 1.7 min on 16 vCPUs (Intel Xeon)."]}}